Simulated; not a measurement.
{"formula": "Ta2O5", "space_group": "Cm", "property": "point defect", "of": {"defect": "interstitial H"}, "method": {"name": "r²SCAN supercell at one k-point, searched from several starting structures in PBEsol, corrected for its size, and set against HSE06's band edges", "program": "VASP 6.6.1, with our DFT code for the band edges and the permittivity, and pydefect 0.10.1 for the correction", "known_error": "Hydrogen's levels were 0.07 eV from measured ones on average in eight semiconductors, though in wide gaps it came out deep where a shallow state is also seen; formation energies were 0.5 eV off for Schottky and Frenkel pairs, nearly all in halides, and a like calculation of neutral oxygen vacancies was 0.8 eV off."}, "notes": ["Charges from +1 to −1 were calculated, in a supercell of 84 atoms whose images lie 10.0 Å apart. There, at one mean-value k-point, away from Γ, VASP relaxed twelve defect structures with PBEsol, and then, with r²SCAN, the best at each charge that the defect held. A relaxation stops, often at its first step in the second functional, once it is predicted to gain under 4 meV more in the first or 8 meV in the second, and that gain is counted. One that runs out of steps may have up to 50 meV left. The size correction (after Kumagai and Oba) uses a static permittivity of 22 to 33 by axis.", "Only its likeliest places were calculated, so a lower one may have been missed. Only the nearest neighbours are listed, so longer bonds may be left out. In such a compound of Ta, HSE06's gap may be too wide as well as too narrow, and the levels' depths err with it. The edges' error also passes into the formation energies of charged states, and of those with a shallow or localised carrier.", "The remaining notes are on the crystal's structure and ground state.", "In a wide-gap oxide of Ti, V, Nb, Ta, Mo or W, the gap in r²SCAN is typically 0 to 15% below the measured edge of absorption, by our tests."], "caution": "Some of these results are doubtful; see the notes after them.", "structure": {"cell": {"a": 12.646, "b": 6.989, "c": 7.149, "beta": 121.84}, "sites": [["Ta", "2a", 0, 0, 0], ["Ta", "2a", 0.0483, 0, 0.5536], ["Ta", "2a", 0.4796, 0, 0.4523], ["Ta", "2a", 0.5438, 0, 0.0457], ["Ta", "4b", 0.2739, 0.2641, 0.0405], ["O", "2a", 0.0739, 0, 0.3191], ["O", "2a", 0.3158, 0, 0.161], ["O", "2a", 0.5091, 0, 0.7393], ["O", "2a", 0.5946, 0, 0.3662], ["O", "2a", 0.7285, 0, 0.1449], ["O", "2a", 0.8262, 0, 0.9457], ["O", "2a", 0.9562, 0, 0.7042], ["O", "4b", 0.1249, 0.208, 0.0603], ["O", "4b", 0.165, 0.1949, 0.737], ["O", "4b", 0.4238, 0.2005, 0.9943], ["O", "4b", 0.4255, 0.269, 0.3751]], "relaxed_in": "r²SCAN", "starting_structure": "a calculated one from the Materials Project"}, "values": {"host_band_gap_eV": 4.64, "stable_charges": [1, -1], "further_charges_may_be_stable": true, "transition_levels": [{"charges": "+1/-1", "above_valence_band_eV": 3.64, "below_conduction_band_eV": 1.0}], "formation_energy_with_fermi_level_at_valence_band_top_eV": {"+1": -2.46, "-1": 4.81}, "formation_energy_with_fermi_level_in_mid_gap_eV": -0.15, "growth_for_these_energies": {"favours_the_defect": "most", "chemical_potentials_from_elements_at_0_K_eV": {"H": -0.71}, "in_equilibrium_with": ["H₂ gas at 1000 K and 1 bar"]}}, "ground_state": {"method": "r²SCAN", "program": "our DFT code", "energy_above_hull_meV_per_atom": 56, "magnetic_order": "none"}, "notes_on_the_results": {"notes": ["Aligned by the mean electrostatic potential, HSE06's valence-band top lies 0.70 eV below r²SCAN's, and its conduction-band bottom 0.36 eV above r²SCAN's, whose gap is 3.57 eV with the supercell's settings. These values leave out spin–orbit coupling, which narrows the ground state's gap by 0.04 eV. Unless it is said below, a deep level stays put while those edges move, so its depth changes by that edge's shift.", "The level (+1/−1) is where those two charges cross, but the charge 0 may be stable between them, since the search for a trapped electron found only one that has at most a quarter of its orbital on any one atom, and whose depth this method can't give. Such a carrier can still be a small polaron that one atom shares with its neighbours. By r²SCAN or r²SCAN+rVV10, with the self-interaction taken out, most that we examined had over two thirds of their orbital on seven atoms. The charge of −1 may not be stable at all, since the state at a charge of 0 may lie lower.", "At a charge of +1, it has 1 O at 0.99 Å. At a charge of −1, it has 3 Ta at 1.87 to 2.08 Å and 3 O at 2.09 to 2.13 Å.", "These further numbers aren't settled. At a charge of 0 the search for a trapped electron found one that is bound by 0.40 eV, but only 17% of it lies on its leading atom. The distortion that traps the electron costs 0.37 eV, so that its light would peak at 3.87 eV.", "H₂ is taken as no richer than at 1000 K and 1 bar, and all else is at 0 K. Steam and hydrogen's other gaseous compounds are counted only as solids at 0 K, so in a crystal that hydrogen reduces easily the true formation energy is higher. With the Fermi level less than 2.46 eV above the valence-band top its energy is below zero, so it would form until it had pushed the Fermi level back.", "The remaining notes are on the crystal's structure and ground state.", "The crystal lies 56 meV per atom above another structure of this formula, one built by analogy with a form of Nb₂O₅, in space group C2/c.", "Another structure of this formula, one from the Materials Project in space group C2/m, lies 42 meV per atom below the crystal."]}, "run_times": {"this_property": ["Our DFT code, r²SCAN single point (21 atoms, 48 k-points): 16 s on 4 vCPUs (AMD EPYC).", "Our DFT code, HSE06 single point with band energies (21 atoms, 3×3×3 k-mesh, bands at 6 k-points): 1.9 min on 16 vCPUs (AMD EPYC).", "Our DFT code, r²SCAN single point with band energies (21 atoms, 75 k-points, bands at 4 k-points): 26 s on 4 vCPUs (AMD EPYC).", "Our DFT code, r²SCAN DFPT Γ-point phonons, permittivity and Born charges with their ground state (21 atoms, 48 k-points, further k-points of its own for the field's response): 69 s on 16 vCPUs (AMD EPYC).", "pydefect, finite-size charge corrections, 18 runs: 2 to 4 s each on 4 vCPUs (Intel Xeon), summing to 43 s.", "Its runs, timed or not, include those on the perfect crystal, and any on an element, but not those behind its hull of competing phases."]}}